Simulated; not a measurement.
{"material": "amorphous SiO₂", "defect": "Hf in place of Si", "method": "These results are calculated by density functional theory, in the hybrid HSE06 unless a key names another functional. The film is modelled by 6 periodic cells, with no surface, which were chosen from 12 for a low energy, a wide gap and few dangling bonds. First the learned potential PET-MAD-S 1.6 quenched them from the melt at about 80 K/ps, with springs to keep hot anions from pairing. r²SCAN then aged each by keeping whichever of over 100 local disturbances lowered it, and r²SCAN+rVV10 relaxed it to zero stress. Plain r²SCAN then relaxed its atoms once more. Each site is a random Si atom of a cell. The film only relaxes about the defect, and isn't melted or annealed with it, so an impurity that was there during growth may be bonded otherwise. Our plane-wave PAW DFT code relaxed each charge at fixed volume and spin, first in r²SCAN (500 eV) from distorted starts and from the neighbouring charges' structures, and then in HSE06 (450 eV) from the best of those, at the k-point (¼, ¼, ¼), with Γ too for the band edges. Spin–orbit coupling and zero-point motion are left out. Charged cells have Kumagai and Oba's correction, and vertical levels that of Gake et al., both in our own code, with the film's dielectric constants from perturbation theory in r²SCAN, at Γ in one to three of its cells.", "known_error": "In our tests, mostly on vacancies, H and main-group guests in oxides and nitrides, a site's thermodynamic level in HSE06 moved by 0.05 eV in VASP at the same structures (root mean square), by 0.2 in a cell four times as large, and by 0.2 with 60% more starts, which moved a mean of six sites by 0.1. Most hardly moved, and a few by 1 eV or more. Those starts moved HSE06's vertical levels by 0.4 eV, and formation energies in both HSE06 and r²SCAN by 0.2, apart from two sites in Si₃N₄. Where we compared them, HSE06's gaps of such cells lay from about 1.5 eV under measured ones (SiO₂ and AlN) to about 1 over (Nb₂O₅), so whether a level near an edge is in a real film's gap isn't settled.", "check_against_measurements": "In HSE06, eleven vertical levels in amorphous oxides were 0.9 eV from measured absorption, photoemission and detrapping energies (root mean square), which misses our bar of 0.6, though an absorption also has the attraction that these leave out. The error in a change was 1.2 eV, against 2.1 for predicting none. HSE06's thermodynamic levels in two silicate glasses failed against redox potentials in melts: under 80% of pairs were in order, and changes were worse than predicting none. A melt compensates each charge and these cells don't, and the errors follow the defect's charge, by about 1 eV for each unit.", "warnings": ["Some of these results are doubtful; see the notes after them."], "definitions": "A level is the Fermi level at which two relaxed charges are equal in energy, whatever barrier lies between them. A vertical level keeps the atoms of its first charge, and has no attraction between electron and hole. Each method's edges are its own highest filled and lowest empty levels of the same cell with nothing added. They can be tail states, and they and the film's own traps can lie on the miscoordinated atoms that a fast quench leaves. U is the level at which a charge gains an electron less that at which it loses one. It is given only at sites where every carrier is on or beside the defect, and the spin on the Hf changes in both steps with no bond between anions made or broken, so its mean needn't be the difference of the mean levels. A carrier counts as spread if under about half of it lies in a sphere of 15 atoms' volume. So small a cell can't hold a shallow, hydrogen-like state. A state with no unpaired electron is spin-restricted. Each method has its own state of each charge, which is the lowest that it found, except that one with a spread carrier has to be 0.7 eV lower to count, and one with a carrier trapped elsewhere 0.5 eV. Charges that weren't tried can be lower, as the film itself can trap further carriers. A bond is any contact within 0.45 Å of the covalent radii's sum that no third atom bridges at over 80°. Formation energies have the Fermi level at the method's own valence edge, and exchange atoms with hcp Hf and Si. They leave out what the glass itself gained, where undoing the defect shows a gain. If the Hf held all the change, its formal valence would be the charge plus 4. An atom's spin or share is that in its Voronoi cell.", "charges_tried": ["+1", "0", "−1"], "site": "4 of 6", "place_angstrom": [2.25, 11.88, 8.77], "bonds_of_the_Si_that_was_there_in_r2scan": "O at 1.60, O at 1.60, O at 1.60, O at 1.61 Å", "the_host_cells_atoms_by_number_of_bonds_in_r2scan": {"O": {"2": 72}, "Si": {"4": 36}}, "structure_before_relaxing_made_from_the_r2scan_host": {"lattice_angstrom": [[11.41, 0.223, 0.147], [0.223, 12.046, -0.093], [0.147, -0.094, 12.041]], "positions_angstrom": {"O1": [6.45, 6.72, 9.76], "O2": [2.23, 5.91, 9.3], "O3": [4.02, 2.93, 5.45], "O4": [10.4, 8.56, 7.47], "O5": [5.74, 7.65, 3.22], "O6": [7.11, 5.96, 4.76], "O7": [0.32, 7.21, 5.34], "O8": [8.82, 6.35, 10.98], "O9": [1.37, 2.46, 5.57], "O10": [2.19, 7.84, 0.59], "O11": [10.82, 7.59, 9.81], "O12": [8.54, 3.82, 3.38], "O13": [9.56, 9.75, 0.67], "O14": [0.62, 6.13, 2.06], "O15": [2.11, 3.49, 10.1], "O16": [2.99, 0.72, 0.73], "O17": [9.32, 1.79, 11.4], "O18": [7.53, 3.39, 10.34], "O19": [2.1, 5.39, -0.1], "O20": [8.38, 8.29, 9.2], "O21": [4.98, 0.57, 4.84], "O22": [0.73, 9.84, 1.33], "O23": [10.17, 10.09, 9.67], "O24": [11.16, 5.97, 7.54], "O25": [3.62, 11.52, 2.97], "O26": [10.0, 3.88, 6.52], "O27": [7.49, 8.54, 4.92], "O28": [10.43, 8.42, 2.69], "O29": [8.2, 3.86, 0.78], "O30": [3.13, 5.92, 2.19], "O31": [2.86, -0.24, 10.22], "O32": [2.95, 11.1, 7.57], "O33": [11.42, 5.29, 10.76], "O34": [10.65, 7.32, 0.34], "O35": [8.27, 2.16, 5.46], "O36": [7.47, 8.48, 11.68], "O37": [3.11, 10.21, 0.08], "O38": [9.35, 5.94, 2.15], "O39": [6.85, 1.59, 12.06], "O40": [8.44, 2.44, 8.03], "O41": [0.8, 11.22, 8.96], "O42": [5.89, 10.27, 3.75], "O43": [2.76, 7.3, 4.4], "O44": [5.35, 11.64, 11.32], "O45": [9.19, 6.81, 5.99], "O46": [11.1, 11.71, 11.49], "O47": [2.26, 4.69, 4.49], "O48": [6.73, 4.58, 8.16], "O49": [2.59, 4.38, 7.09], "O50": [1.54, 11.88, 5.49], "O51": [7.61, 9.15, 2.22], "O52": [5.39, 0.44, 1.81], "O53": [3.8, 2.08, 2.99], "O54": [6.28, 2.6, 3.87], "O55": [11.81, 1.99, 10.95], "O56": [10.29, 11.2, 2.79], "O57": [11.46, 3.49, 8.66], "O58": [3.84, 10.42, 5.31], "O59": [6.74, 5.4, 2.25], "O60": [1.11, 9.35, 10.81], "O61": [11.14, 1.33, 4.03], "O62": [2.44, 7.03, 6.97], "O63": [10.72, 1.42, 1.46], "O64": [1.68, 9.3, 5.96], "O65": [4.7, 5.42, 4.09], "O66": [1.8, 1.4, 8.53], "O67": [9.22, 4.8, 8.84], "O68": [4.54, 5.96, 8.07], "O69": [8.6, 1.27, 3.06], "O70": [7.46, 11.13, 0.4], "O71": [6.77, 7.05, 7.12], "O72": [10.57, 1.37, 6.57], "Si73": [7.89, 2.45, 3.93], "Si74": [8.23, 4.77, 2.11], "Si75": [3.82, 0.72, 2.11], "Si76": [6.12, 0.23, 0.39], "Si77": [1.97, 6.35, 1.17], "Si78": [8.0, 2.65, 11.69], "Si79": [2.95, 5.78, 7.85], "Si80": [3.76, 11.54, 11.54], "Si81": [0.41, 1.15, 5.37], "Si82": [7.95, 3.77, 8.85], "Si83": [1.83, 7.72, 5.65], "Si84": [2.46, 10.69, 6.08], "Si85": [10.61, 7.2, 6.61], "Si86": [1.05, 2.46, 9.49], "Si87": [10.56, 6.99, 1.92], "Si88": [4.66, 11.19, 4.19], "Si89": [10.52, 4.55, 7.9], "Si90": [2.54, 3.59, 5.66], "Si91": [7.95, 9.63, 0.71], "Si92": [9.93, 8.66, 9.0], "Si93": [10.43, 6.55, 10.97], "Si94": [10.15, 0.79, 2.86], "Si95": [11.5, 10.68, 10.33], "Si96": [10.6, 9.87, 1.92], "Si97": [6.05, 6.09, 3.54], "Si98": [10.74, 1.23, 11.89], "Si99": [1.75, 9.32, 0.18], "Si100": [3.17, 5.84, 3.8], "Si101": [6.7, 8.92, 3.54], "Si102": [7.73, 7.46, 10.43], "Si103": [1.66, 4.98, 10.49], "Si104": [4.8, 2.09, 4.31], "Si105": [9.32, 2.41, 6.65], "Si106": [7.63, 7.13, 5.74], "Si107": [6.13, 6.09, 8.27], "Hf108": [2.25, 11.88, 8.77]}}, "gap_in_hse06_ev": 7.47, "gap_in_r2scan_ev": 6.37, "levels": [{"charges": "+1/0", "above_valence_edge_in_hse06_ev": -0.11, "below_conduction_edge_in_hse06_ev": 7.58, "notes_on_hse06": ["Here it lies below the valence edge, so charge +1 is at best metastable.", "Here the spin changes on the atoms beside the Hf, and hardly on the Hf itself."]}, {"charges": "0/−1", "above_valence_edge_in_hse06_ev": 7.43, "below_conduction_edge_in_hse06_ev": 0.04, "above_valence_edge_in_r2scan_ev": 6.46}], "vertical_levels": [{"from_charge": "+1", "to_charge": "0", "above_valence_edge_in_hse06_ev": 1.31, "below_conduction_edge_in_hse06_ev": 6.16}, {"from_charge": "−1", "to_charge": "0", "above_valence_edge_in_hse06_ev": 5.9, "below_conduction_edge_in_hse06_ev": 1.58}], "states_in_hse06": [{"charge": "+1", "unpaired_electrons": 1, "carriers": "on or beside the defect", "correction_included_in_hse06_ev": 0.63, "bonds_of_the_added_Hf": "O at 1.92, O at 1.93, O at 1.97, O at 1.98, O at 2.46 Å", "atoms_with_most_spin": [{"atom": "O31", "spin": 0.43, "from_the_added_atom_angstrom": 2.0, "bonds": "Si at 1.64, Hf at 1.98 Å"}, {"atom": "O41", "spin": 0.41, "from_the_added_atom_angstrom": 1.9, "bonds": "Si at 1.65, Hf at 1.93 Å"}], "other_minima": [{"uncorrected_energy_over_this_in_hse06_ev": -0.31, "unpaired_electrons": 1, "carriers": "some trapped elsewhere in the film"}, {"uncorrected_energy_over_this_in_hse06_ev": -0.16, "unpaired_electrons": 1, "carriers": "some trapped elsewhere in the film"}], "unpaired_electrons_tried_in_either_method": [1], "starts": {"HSE06": 4, "r²SCAN": 9}, "largest_force_ev_per_angstrom": 0.039, "relaxed_positions_of_atoms_that_moved_over_0.15_angstrom": {"O1": [6.42, 6.87, 9.78], "O2": [2.16, 6.02, 9.12], "O4": [10.27, 8.47, 7.38], "O5": [5.67, 7.57, 3.36], "O6": [6.99, 5.85, 4.87], "O8": [8.79, 6.5, 10.93], "O10": [2.27, 8.03, 0.83], "O11": [10.79, 7.74, 9.79], "O13": [9.44, 9.85, 0.76], "O15": [2.14, 3.68, 10.18], "O16": [3.14, 0.93, 0.5], "O17": [9.85, 2.31, 11.44], "O19": [2.1, 5.78, -0.29], "O20": [8.35, 8.54, 9.29], "O21": [4.87, 0.49, 4.76], "O23": [10.35, 10.22, 9.37], "O25": [4.56, 11.65, 2.25], "O29": [8.09, 3.7, 0.89], "O30": [3.11, 5.77, 2.06], "O31": [3.19, -0.39, 10.04], "O32": [3.52, 10.68, 6.83], "O33": [11.4, 5.43, 10.69], "O37": [3.01, 10.39, 0.07], "O39": [7.62, 1.17, 11.58], "O41": [1.2, 11.04, 9.03], "O42": [5.82, 10.12, 4.03], "O43": [2.68, 7.11, 4.22], "O45": [9.18, 6.6, 5.98], "O46": [11.04, 11.81, 11.3], "O47": [2.24, 4.5, 4.36], "O48": [6.69, 4.63, 8.31], "O50": [1.53, 11.87, 5.96], "O51": [7.54, 9.05, 2.34], "O52": [5.64, 1.45, 1.18], "O55": [12.24, 1.82, 10.95], "O57": [11.47, 3.46, 8.81], "O58": [3.23, 10.74, 4.17], "O61": [11.28, 1.16, 4.11], "O62": [2.5, 7.1, 6.81], "O63": [10.9, 1.26, 1.48], "O64": [1.66, 9.22, 5.54], "O65": [4.66, 5.25, 3.98], "O66": [2.1, 1.72, 8.43], "O69": [8.76, 1.34, 3.08], "O70": [7.21, 11.12, 0.82], "Si75": [4.17, 1.11, 1.76], "Si76": [6.34, 0.36, 0.22], "Si78": [8.3, 2.64, 11.64], "Si83": [1.79, 7.61, 5.47], "Si84": [2.5, 10.56, 5.58], "Si86": [1.24, 2.54, 9.53], "Si88": [4.71, 11.23, 3.79], "Si91": [7.83, 9.64, 0.87], "Si98": [11.01, 1.29, 11.88], "Si100": [3.14, 5.66, 3.66], "Si101": [6.66, 8.81, 3.67], "Si102": [7.69, 7.62, 10.46], "Si103": [1.63, 5.18, 10.39], "Hf108": [2.68, 11.89, 8.13]}}, {"charge": "0", "unpaired_electrons": 0, "lowest_of_the_charges_tried_at_fermi_levels": "below 7.43 eV", "formation_energy_in_r2scan_ev": -0.1, "bonds_of_the_added_Hf": "O at 1.89, O at 1.90, O at 1.93, O at 1.96 Å", "unpaired_electrons_tried_in_either_method": [0], "starts": {"HSE06": 2, "r²SCAN": 8}, "largest_force_ev_per_angstrom": 0.045, "relaxed_positions_of_atoms_that_moved_over_0.15_angstrom": {"O2": [2.14, 6.03, 9.14], "O5": [5.69, 7.63, 3.41], "O6": [7.0, 5.86, 4.88], "O7": [0.27, 7.05, 5.36], "O10": [2.21, 8.03, 0.68], "O15": [2.16, 3.67, 10.12], "O16": [3.23, 0.92, 0.5], "O17": [9.86, 2.39, 11.37], "O19": [2.12, 5.69, -0.26], "O20": [8.32, 8.43, 9.28], "O21": [4.84, 0.49, 4.8], "O22": [0.69, 9.99, 1.3], "O23": [10.21, 10.17, 9.51], "O25": [4.5, 11.62, 2.32], "O27": [7.58, 8.41, 5.03], "O31": [3.37, -0.37, 10.07], "O32": [3.37, 10.71, 6.9], "O37": [3.11, 10.38, 0.1], "O39": [7.69, 1.16, 11.75], "O41": [0.94, 11.18, 8.82], "O42": [6.02, 10.21, 3.98], "O43": [2.66, 7.14, 4.25], "O44": [5.63, 11.59, 11.43], "O45": [9.17, 6.59, 6.05], "O46": [10.98, 11.86, 11.25], "O47": [2.26, 4.54, 4.33], "O48": [6.68, 4.59, 8.31], "O49": [2.59, 4.48, 6.96], "O51": [7.65, 8.93, 2.36], "O52": [5.7, 1.39, 1.35], "O55": [12.25, 1.84, 10.94], "O57": [11.46, 3.44, 8.8], "O58": [3.4, 10.49, 4.29], "O62": [2.5, 7.13, 6.84], "O63": [10.84, 1.33, 1.42], "O64": [1.59, 9.23, 5.56], "O65": [4.67, 5.31, 3.98], "O66": [2.11, 1.7, 8.4], "O70": [7.32, 11.09, 0.98], "Si75": [4.18, 1.07, 1.8], "Si76": [6.43, 0.32, 0.37], "Si77": [2.0, 6.49, 1.11], "Si78": [8.31, 2.66, 11.66], "Si80": [4.0, 11.58, 11.51], "Si83": [1.77, 7.63, 5.5], "Si84": [2.46, 10.57, 5.58], "Si86": [1.26, 2.52, 9.49], "Si88": [4.77, 11.2, 3.85], "Si91": [7.9, 9.6, 0.9], "Si95": [11.53, 10.77, 10.2], "Si98": [10.99, 1.33, 11.82], "Si99": [1.76, 9.49, 0.19], "Si100": [3.14, 5.71, 3.65], "Si101": [6.75, 8.82, 3.69], "Si103": [1.63, 5.16, 10.39], "Si106": [7.64, 6.99, 5.83], "Hf108": [2.65, 11.84, 8.34]}}, {"charge": "−1", "unpaired_electrons": 1, "carriers": "on or beside the defect", "lowest_of_the_charges_tried_at_fermi_levels": "above 7.43 eV", "formation_energy_in_r2scan_ev": 6.37, "correction_included_in_hse06_ev": 0.18, "bonds_of_the_added_Hf": "O at 1.94, O at 1.97, O at 1.99, O at 1.99 Å", "atoms_with_most_spin": [{"atom": "Hf108", "spin": 0.54}], "unpaired_electrons_tried_in_either_method": [1], "starts": {"HSE06": 1, "r²SCAN": 9}, "largest_force_ev_per_angstrom": 0.02, "relaxed_positions_of_atoms_that_moved_over_0.15_angstrom": {"O2": [2.08, 5.99, 9.05], "O7": [0.21, 6.96, 5.28], "O10": [2.21, 7.99, 0.64], "O16": [3.26, 0.78, 0.67], "O17": [9.48, 2.02, 11.36], "O19": [2.09, 5.7, -0.36], "O23": [10.21, 10.19, 9.53], "O30": [3.16, 5.76, 1.95], "O31": [3.55, -0.17, 10.13], "O32": [2.48, 10.08, 7.43], "O33": [11.36, 5.39, 10.66], "O39": [7.06, 1.55, 12.12], "O41": [0.74, 11.53, 8.98], "O43": [2.6, 7.0, 4.12], "O44": [5.65, 11.43, 11.61], "O46": [10.96, 11.76, 11.46], "O47": [2.28, 4.4, 4.25], "O49": [2.53, 4.46, 6.89], "O50": [1.43, 11.73, 5.52], "O52": [5.57, 0.59, 1.96], "O55": [11.99, 1.97, 11.05], "O57": [11.35, 3.45, 8.82], "O60": [1.12, 9.52, 10.76], "O62": [2.44, 7.09, 6.71], "O64": [1.53, 9.14, 5.19], "O65": [4.67, 5.29, 3.91], "O66": [1.95, 1.65, 8.49], "O70": [7.7, 11.19, 0.72], "Si76": [6.34, 0.24, 0.6], "Si77": [2.01, 6.44, 1.04], "Si79": [2.88, 5.86, 7.66], "Si80": [4.04, 11.55, 11.54], "Si83": [1.71, 7.56, 5.34], "Si84": [2.31, 10.39, 5.88], "Si95": [11.51, 10.85, 10.24], "Si100": [3.13, 5.59, 3.56], "Si103": [1.58, 5.13, 10.32], "Hf108": [2.64, 11.78, 8.46]}}], "notes_on_the_results": {"warnings": ["HSE06 often shares a hole between two O in silica, as at five of our six sites of Al there, where spin resonance finds it on one."]}}